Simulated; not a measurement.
{"formula": "Ca5Bi3F", "space_group": "I4/mcm", "property": "point defect", "of": {"defect": "interstitial Ca"}, "method": {"name": "r²SCAN+rVV10 supercell at one k-point, searched from several starting structures in PBEsol, relaxed in VASP, given its energies by single points in our DFT code, corrected for its size, and set against HSE06's band edges", "program": "VASP 6.6.1 for the supercells' structures, with our DFT code for their energies, our DFT code for the band edges and the permittivity, and pydefect 0.10.1 for the correction", "known_error": "This sort of defect wasn't checked systematically, but donors' levels deeper than 0.1 eV were 0.4 eV from measured ones on average, and anion vacancies' 0.6 eV; formation energies were 0.5 eV off for Schottky and Frenkel pairs, nearly all in halides, and a like calculation of neutral oxygen vacancies was 0.8 eV off. All those tests but the oxygen vacancies' had VASP's energies for the supercells, and not our DFT code's. The cells weren't relaxed again in our DFT code, which would usually change the energies only slightly."}, "notes": ["Charges from +2 to 0 were calculated, in a supercell of 72 atoms whose images lie 12.2 Å apart. There, at one mean-value k-point, away from Γ, VASP relaxed eight defect structures with PBEsol, and then, with r²SCAN+rVV10, the best at each charge that the defect held. A relaxation stops, often at its first step in the second functional, once it is predicted to gain under 4 meV more in the first or 8 meV in the second, and that gain is counted. One that runs out of steps may have up to 50 meV left. The size correction (after Kumagai and Oba) uses a static permittivity of 18 to 25 by axis, from our DFT code's perturbation theory with r²SCAN. That functional gives this crystal a direct gap of only 0.48 eV, so the permittivity is a rough one, from a coarse k-mesh that avoids the points of high symmetry.", "F₂ is taken as no richer than at 1000 K and 1 bar, and all else is at 0 K.", "Only its likeliest places were calculated, so a lower one may have been missed. Only the nearest neighbours are listed, so longer bonds may be left out.", "The remaining notes are on the crystal's structure and ground state.", "Without spin–orbit coupling, the gap in r²SCAN+rVV10 of a compound of Pb, Bi or Po can be far wider than the real one, as it is in PbTe and Bi₂Te₃.", "With spin–orbit coupling a gap in r²SCAN+rVV10 is usually too narrow, so it needn't be nearer the real one than the gap without."], "caution": "Some of these results are doubtful; see the notes after them.", "values": {"host_band_gap_eV": 0.42, "stable_charges": [1, 0], "further_charges_may_be_stable": true, "transition_levels": [{"charges": "+1/0", "above_valence_band_eV": null, "below_conduction_band_eV": null}], "formation_energy_with_fermi_level_at_valence_band_top_eV": {"+2": 3.01, "+1": 2.84, "0": null}, "formation_energy_with_fermi_level_in_mid_gap_eV": 3.05, "growth_for_these_energies": {"favours_the_defect": "most", "chemical_potentials_from_elements_at_0_K_eV": {"Ca": -0.5}, "in_equilibrium_with": ["solid CaF₂ from the Materials Project", "solid Ca₅Bi₃ from the Materials Project"]}, "opposite_growth": {"chemical_potentials_from_elements_at_0_K_eV": {"Ca": -1.57}, "in_equilibrium_with": ["solid Ca₅Bi₄ from our own calculations", "solid Ca₂BiF₂ from Alexandria"], "adds_to_formation_energy_eV": 1.07}, "unpaired_electrons": {"+1": 1}}, "structure": {"cell": {"a": 8.601, "c": 13.937}, "sites": [["Ca", "4c", 0, 0, 0], ["Ca", "16l", 0.1466, 0.6466, 0.1421], ["Bi", "4a", 0, 0, 0.25], ["Bi", "8h", 0.3429, 0.8429, 0], ["F", "4b", 0, 0.5, 0.25]], "relaxed_in": "r²SCAN+rVV10", "starting_structure": "a guess, made by putting other elements into another crystal's structure, and relaxing or resizing it with learned potentials"}, "ground_state": {"method": "r²SCAN+rVV10", "program": "our DFT code", "energy_above_hull_meV_per_atom": 0, "magnetic_order": "none"}, "notes_on_the_results": {"notes": ["Aligned by the mean electrostatic potential, HSE06's valence-band top lies 0.10 eV below r²SCAN+rVV10's, and its conduction-band bottom 0.09 eV below r²SCAN+rVV10's, whose gap is 0.41 eV with the supercell's settings. Spin–orbit coupling is left out, and may narrow that gap by up to about 1 eV. Unless it is said below, a deep level stays put while those edges move, so its depth changes by that edge's shift.", "The formation energies and levels are from single points in our DFT code with r²SCAN+rVV10, at the same k-point, on the structures that VASP relaxed: the perfect cell's and the defect's at charges of +2, +1 and 0, and also as the trapped electron distorts it. The elements' energies are our DFT code's too, as the chemical potentials are. The structures, the spins, the orbitals that decide which states count and the band masses are VASP's. So are r²SCAN's own gap and band edges above.", "The level (+1/0) isn't given: a further electron may well be held like the one before it, but this method can't show how deeply. It isn't known whether the defect can turn negative.", "At a charge of +2, it has 1 F at 2.34 Å, 1 Ca at 2.80 Å and 2 Bi at 2.90 to 3.25 Å, and one Ca atom has moved 1.0 Å away from it. At a charge of +1 the defect has the localised electron. 33% of its orbital is on one Ca, with 7% on another Ca nearby. The first Ca's bond to F, of 2.34 Å, hardly changes, and its 4 bonds to Bi, of 2.90 to 4.00 Å, change by between −0.04 and +0.96 Å. The Ca moves 0.95 Å relative to those neighbours.", "At a charge of 0 it or the atoms near it can rearrange, but the best such structure that was found misses being stable by 0.20 eV where it comes nearest: it has 1 F at 2.32 Å and 1 Bi at 2.88 Å, and 2 Ca atoms have moved 0.7 to 0.9 Å away from it.", "From its element at 0 K, whatever else that would form, it costs 0.50 eV less.", "These further numbers aren't settled. By r²SCAN+rVV10's own states, at +2, +1 and 0, without the trapped one, (+1/0) lies 0.16 eV inside the conduction band.", "These numbers aren't settled, and are only for information. With the Fermi level at the valence-band top, the formation energy came out at 3.26 eV or less at a charge of 0. A bound isn't a run's energy, but that of the next charge with a weakly bound carrier added."]}, "run_times": {"this_property": ["Our DFT code, r²SCAN single point, 2 runs (18 atoms): 12 s (16 k-points) and 19 s (75 k-points) on 4 vCPUs (AMD EPYC).", "Our DFT code, r²SCAN single point with band energies (18 atoms, 75 k-points, bands at 49 k-points): 19 s on 16 vCPUs (AMD EPYC).", "Our DFT code, r²SCAN single point with band energies (18 atoms, 75 k-points, bands at 3 k-points): 18 s on 4 vCPUs (AMD EPYC).", "Our DFT code, HSE06 single point with band energies (18 atoms, 32 k-points, bands at 1 k-point): 2.6 min on 16 vCPUs (AMD EPYC).", "Our DFT code, r²SCAN single point with band energies (18 atoms, 75 k-points, bands at 4 k-points): 16 s on 4 vCPUs (AMD EPYC).", "Our DFT code, r²SCAN DFPT permittivity and Born charges with their ground state (18 atoms, 16 k-points): 2.9 min on 16 vCPUs (AMD EPYC).", "Our DFT code, r²SCAN DFPT Γ-point phonons with their ground state (18 atoms, 16 k-points): 18 min on 16 vCPUs (AMD EPYC).", "pydefect, finite-size charge corrections, 17 runs: 2 to 7 s each on 4 vCPUs, summing to 51 s.", "Our DFT code, r²SCAN+rVV10 single point, 5 runs (1 k-point): from 2.1 min (73 atoms) to 4.0 min (73 atoms, spin-polarised, charged cell) on 4 vCPUs (Intel Xeon), summing to 14 min.", "Our DFT code, r²SCAN+rVV10 single point with band energies, 2 runs (18 atoms, 75 k-points): 39 s (bands at 4 k-points) and 55 s (bands at 14 k-points) on 4 vCPUs (Intel Xeon).", "Its runs, timed or not, include those on the perfect crystal, and any on an element, but not those behind its hull of competing phases."]}}